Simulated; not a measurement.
{"formula": "RhP2", "space_group": "P2_1/c", "property": "lattice thermal conductivity", "of": {"temperature_K": 300}, "method": {"name": "the phonons' Boltzmann equation with three-phonon, four-phonon and isotope scattering, and wave-like tunnelling between branches, on forces from r²SCAN", "program": "The DFT code, phono3py 4.13 and FourPhonon 1.3, with our own scripts for the force constants", "known_error": "In our test of r²SCAN near 300 K on 44 crystals that are bonded in three dimensions, it lay typically 13% above single crystals' measured values and 50% above polycrystals', and one in ten was off by a factor of 2."}, "notes": ["The conductivity is a mean over directions, for the perfect lattice as it is at 0 K, whether or not that survives to this temperature.", "The force constants were fitted to the forces in 118 randomly displaced supercells, with Born charges found by perturbation theory with r²SCAN.", "The strongest bonds set the cubic forces' share, which says little of a loosely held atom.", "The carriers' medians are weighted by the heat that each mode carries, and that of the free path needn't be the product of the other two. These medians follow whichever modes still carry the heat, so more scattering can raise them.", "Branches are counted from the lowest at each wavevector.", "The phonons' mesh has 729 wavevectors, and a listed mode's share of the heat is that of all its equivalent wavevectors together. The modes nearest Γ also stand for the longer waves that the mesh misses, so their shares, and those of the lowest frequencies, depend on the mesh.", "The grains' walls are taken to scatter every phonon. The values by axis within one grain have the bulk crystal's tunnelling.", "An element's sites are numbered in the order in which the structure lists them.", "Wavevectors q are in the reciprocal axes of the conventional cell."], "caution": "The crystal's structure or ground state is in some doubt; see the notes after the results.", "values": {"conductivity_W_per_m_K": 44, "conductivity_by_axis_W_per_m_K": {"a": 41, "b": 46, "c": 45}, "principal_conductivities_W_per_m_K": [39, 45, 46], "isotopically_pure_conductivity_W_per_m_K": 44, "conductivity_in_100_nm_grains_W_per_m_K": 18, "conductivity_by_axis_within_one_100_nm_grain_W_per_m_K": {"a": 16, "b": 20, "c": 19}, "frequency_below_which_heat_is_carried_in_100_nm_grains_cm-1": {"50%": 132, "90%": 233}, "percent_of_heat_by_the_lowest_three_branches_in_100_nm_grains": 63, "lattice_thermal_diffusivity_mm2_per_s": 19, "isochoric_heat_capacity_MJ_per_m3_K": 2.28, "heat_carriers": {"median_free_path_nm": 160, "median_speed_km_per_s": 4.0, "median_lifetime_ps": 35, "percent_of_heat_capacity_that_carries_half_the_heat": 1.6}, "frequency_below_which_heat_is_carried_cm-1": {"50%": 96, "90%": 189}, "percent_of_heat_by_frequency_cm-1": {"0 to 25": 2, "25 to 50": 14, "50 to 75": 20, "75 to 100": 16, "100 to 125": 17, "125 to 150": 13, "150 to 175": 6, "175 to 200": 5, "200 to 225": 2, "225 to 250": 2, "over 250": 4}, "percent_of_heat_by_branch": {"1": 34, "2": 24, "3": 23, "4": 4, "5": 3, "6": 2, "7 to 36": 11}, "modes_that_carry_the_most_heat": [{"branch": 1, "at": "q = (1/9, 0, 0)", "equivalent_wavevectors": 2, "frequency_cm-1": 25, "speed_km_per_s": 3.7, "lifetime_ps": 540, "percent_of_heat": 2.0}, {"branch": 3, "at": "q = (1/9, 0, −1/9)", "equivalent_wavevectors": 2, "frequency_cm-1": 56, "speed_km_per_s": 7.1, "lifetime_ps": 130, "percent_of_heat": 1.8}, {"branch": 1, "at": "q = (0, 1/9, 0)", "equivalent_wavevectors": 2, "frequency_cm-1": 24, "speed_km_per_s": 3.8, "lifetime_ps": 450, "percent_of_heat": 1.7}, {"branch": 3, "at": "q = (0, 0, 1/9)", "equivalent_wavevectors": 2, "frequency_cm-1": 53, "speed_km_per_s": 7.7, "lifetime_ps": 100, "percent_of_heat": 1.6}, {"branch": 3, "at": "q = (0, 1/9, 0)", "equivalent_wavevectors": 2, "frequency_cm-1": 53, "speed_km_per_s": 8.1, "lifetime_ps": 84, "percent_of_heat": 1.4}, {"branch": 1, "at": "q = (0, 0, 1/9)", "equivalent_wavevectors": 2, "frequency_cm-1": 26, "speed_km_per_s": 4.2, "lifetime_ps": 300, "percent_of_heat": 1.4}, {"branch": 3, "at": "q = (1/9, 1/9, 0)", "equivalent_wavevectors": 4, "frequency_cm-1": 68, "speed_km_per_s": 7.0, "lifetime_ps": 60, "percent_of_heat": 1.3}, {"branch": 1, "at": "q = (1/9, 1/9, 0)", "equivalent_wavevectors": 4, "frequency_cm-1": 38, "speed_km_per_s": 4.2, "lifetime_ps": 150, "percent_of_heat": 1.2}], "heat_capacity_weighted_anharmonic_linewidth_percent_of_frequency": 0.26, "cubic_forces_at_classical_thermal_displacements_percent_of_harmonic": 12, "four_phonon_percent_of_heat_carrying_phonons_scattering": 2, "tunnelling_percent_of_conductivity": 0}, "structure": {"cell": {"a": 5.766, "b": 5.81, "c": 5.858, "beta": 112.47}, "sites": [["Rh", "4e", 0.2278, 0.0016, 0.2105], ["P", "4e", 0.1656, 0.1226, 0.813], ["P", "4e", 0.3398, 0.6198, 0.1335]], "relaxed_in": "r²SCAN", "starting_structure": "a calculated one from the Materials Project"}, "ground_state": {"method": "r²SCAN", "program": "dft", "energy_above_hull_meV_per_atom": 0, "magnetic_order": "none"}, "notes_on_the_results": {"notes": ["The direction of the lowest principal value lies 6° from the normal to b and c.", "The conductivity would be 2% higher without four-phonon scattering, and unchanged in the relaxation-time approximation.", "Our own correction for the longest sound waves, which phono3py's mesh samples poorly, gives 11% of the conductivity.", "By the fitted force constants, the lowest optical mode at Γ is 148 cm⁻¹, moving the atoms mostly along a, with 64% of its kinetic energy on Rh and 36% on P (19% on P1 and 17% on P2); and the lowest mode of the waves that double the cell, at q = (1/2, 0, 0), is 89 cm⁻¹, moving the atoms mostly along c, with 63% of its kinetic energy on Rh and 37% on P (21% on P1 and 16% on P2).", "A separate calculation of its harmonic spectrum, by frozen waves, found no imaginary mode at its own wavevectors.", "The remaining notes are on the crystal's structure and ground state.", "In r²SCAN, a gap as narrow as this crystal's is often half the real one, or less."]}, "run_times": {"this_property": ["Drawing of randomly displaced supercells: 2 s on 4 vCPUs (AMD EPYC).", "r²SCAN single point, 96 runs: from 8 s (48 atoms, 2×2×2 k-mesh) to 27 s (60 atoms, 16 k-points) on 16 vCPUs (AMD EPYC), summing to 20 min.", "r²SCAN single point, 26 runs: from 20 s (36 atoms, 9 k-points) to 45 s (36 atoms, 12 k-points) on 4 vCPUs (AMD EPYC), summing to 13 min.", "r²SCAN DFPT permittivity and Born charges with their ground state (12 atoms, 128 k-points, 520-point k-mesh for the density and further k-points of its own for the field's response): 1.9 min on 16 vCPUs (AMD EPYC).", "phono3py and FourPhonon, phonon Boltzmann transport with three-phonon scattering and randomly sampled four-phonon processes, after a fit of force constants to given forces (12 atoms, 729 three-phonon q-points): 6.9 min on 16 vCPUs (AMD EPYC).", "Together these used 8.6 vCPU-hours."]}}